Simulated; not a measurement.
{"formula": "Cs4H2IBr", "space_group": "P2/m", "property": "relaxed structure and formation energy", "method": {"name": "r²SCAN+rVV10", "program": "dft"}, "notes": ["A learned potential took the relaxation's first steps, and DFT finished it. No distortion of lower symmetry was looked for, except any that an order of spins or orbitals brings, so the crystal may be unstable against one.", "The values with spin–orbit coupling rest on a further run, with no atom moved. All the others leave it out.", "The hull is built from a list of measured and predicted phases of these elements, in the same method. Most of those were relaxed by a learned potential and then loosely by DFT, which in a few left the potential's cell as it was.", "The formation energy leaves out zero-point energy, which matters with so much hydrogen.", "A label such as Cs1 counts that element's sites, in the structure's order.", "The formation energy is relative to bcc Cs, H₂ molecules, solid I₂ and solid Br₂.", "Our list of phases has no other structure of this formula, so none was compared.", "The gap in r²SCAN+rVV10 is typically 20 to 30% too narrow, by our tests."], "values": {"formation_energy_eV_per_atom": -1.063, "energy_above_hull_meV_per_atom": 53, "cohesive_energy_eV_per_atom": 2.4, "band_gap_eV": 3.25, "gap_is_direct": false, "least_direct_gap_eV": 3.3, "density_g_per_cm3": 3.75, "volume_Å3_per_atom": 40.99, "magnetic_order": "none", "formation_energy_with_spin_orbit_eV_per_atom": -1.06, "band_gap_with_spin_orbit_eV": 3.25, "least_direct_gap_with_spin_orbit_eV": 3.3, "dimensions_of_bonding": 3, "is_polar": false, "nearest_neighbours_Å": {"Cs–H": 3.2, "Cs–Br": 3.61, "Cs–I": 3.71}, "neighbours": {"Cs1": "3 H (2 at 3.20 and 1 at 3.31 Å), 1 Br at 3.62 Å and 2 I at 3.72 Å [CsH₃BrI₂ octahedron, uneven bonds, angles 81 to 98°]", "Cs2": "3 H (1 at 3.20 and 2 at 3.31 Å), 2 Br at 3.61 Å and 1 I at 3.71 Å [CsH₃Br₂I octahedron, uneven bonds, angles 83 to 96°]", "H1": "6 Cs at 3.31 Å", "H2": "6 Cs at 3.20 Å", "I": "6 Cs (2 at 3.71 and 4 at 3.72 Å)", "Br": "6 Cs (4 at 3.61 and 2 at 3.62 Å)"}, "lowest_mixture_of_other_formulas": [{"formula": "CsH", "space_group": "Pm-3m", "share_of_atoms": 0.5, "formation_energy_eV_per_atom": -0.3, "structure_is_from": "the Materials Project"}, {"formula": "CsBr", "space_group": "Pm-3m", "share_of_atoms": 0.25, "formation_energy_eV_per_atom": -2.06, "structure_is_from": "the Materials Project"}, {"formula": "CsI", "space_group": "Pm-3m", "share_of_atoms": 0.25, "formation_energy_eV_per_atom": -1.802, "structure_is_from": "the Materials Project"}], "energy_above_that_mixture_meV_per_atom": 53}, "structure": {"cell": {"a": 8.401, "b": 4.847, "c": 8.527, "beta": 109.17}, "sites": [["Cs", "2m", 0.2761, 0, 0.7978], ["Cs", "2n", 0.2469, 0.5, 0.2102], ["H", "1a", 0, 0, 0], ["H", "1e", 0.5, 0.5, 0], ["I", "1f", 0, 0.5, 0.5], ["Br", "1g", 0.5, 0, 0.5]], "relaxed_in": "r²SCAN+rVV10", "before_relaxation": {"source": "a calculated one from the Alexandria database", "space_group": "P2/m", "cell": {"a": 8.598, "b": 4.952, "c": 8.737, "beta": 109.11}, "sites": [["Cs", "2m", 0.2733, 0, 0.7915], ["Cs", "2n", 0.2485, 0.5, 0.2164], ["H", "1a", 0, 0, 0], ["H", "1e", 0.5, 0.5, 0], ["I", "1f", 0, 0.5, 0.5], ["Br", "1g", 0.5, 0, 0.5]]}}, "notes_on_the_results": {"notes": ["The CsH in the mixture lies 7 meV per atom below a measured form, which is in space group Fm-3m (COD 9008622).", "No moments survive from a start with parallel spins.", "The band gap is indirect, from the zone-boundary point k = (0.5, 0.5, 0) to the zone-boundary point k = (0, 0, 0.5). The least direct gap lies at the zone-boundary point k = (0, 0, 0.5). Here k is in the reciprocal axes of the conventional cell."], "on_the_method": {"known_error": "On compounds with a large volume per atom in our tests, it missed measured formation enthalpies by 0.06 eV per atom and volumes by 1.7% on average. Its competing phases and elements may have used any of our builds. Put on one zero, their energies agreed within 0.13 meV per atom in nine of ten, but about one magnetic run in fifty ended in another state."}}, "run_times": {"relaxation_and_ground_state": ["The learned potential PET-MAD, first guess at the structure, which DFT may not use (8 atoms): 11 s on 4 vCPUs (AMD EPYC).", "r²SCAN+rVV10 single point, 2 runs (8 atoms): 8 s (16 k-points) and 14 s (32 k-points, spin-polarised) on 4 vCPUs (Intel Xeon).", "r²SCAN+rVV10 relaxation, 2 runs (8 atoms): 6 s (120 k-points, 2 steps) and 7 s (32 k-points, 6 steps) on 16 vCPUs (Intel Xeon).", "r²SCAN+rVV10 single point with band energies (8 atoms, 32 k-points, bands at 70 k-points): 4 s on 16 vCPUs (AMD EPYC).", "r²SCAN+rVV10 single point with band energies, 2 runs (8 atoms, 32 k-points): 13 s (bands at 20 k-points) and 17 s (bands at 31 k-points) on 4 vCPUs (Intel Xeon).", "r²SCAN+rVV10+SOC single point with band energies (8 atoms, 16 k-points, bands at 13 k-points): 10 s on 16 vCPUs (Intel Xeon).", "Together these used 11 vCPU-minutes."]}}